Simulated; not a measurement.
{"formula": "TiNiGe", "space_group": "Pnma", "property": "relaxed structure and formation energy", "method": {"name": "r²SCAN", "program": "dft", "known_error": "On alloys and other crystals with few anions or none in our tests, it missed measured formation enthalpies by 0.05 eV per atom and volumes by 1.5% on average."}, "notes": ["A learned potential took the relaxation's first steps, and DFT finished it. No distortion of lower symmetry was looked for, except any that an order of spins or orbitals brings, so the crystal may be unstable against one.", "The hull is built from a list of measured and predicted phases of these elements, in the same method. Most of those were relaxed by a learned potential and then loosely by DFT, which in a few left the potential's cell as it was.", "In our tests the cohesive energies of 22 transition metals missed by 0.4 eV per atom on average, and a compound carries its elements' errors in proportion.", "The states at the Fermi level are averaged over about 0.1 eV.", "The formation energy is relative to ω-Ti (lower in r²SCAN than its usual form), ferromagnetic fcc Ni and diamond Ge.", "A real form can lie above another if it is made at high pressure or temperature. DFT can also misrank two forms, as r²SCAN puts rutile above anatase, and hcp Co above bcc."], "values": {"formation_energy_eV_per_atom": -0.701, "energy_above_hull_meV_per_atom": 48, "cohesive_energy_eV_per_atom": 5.11, "band_gap_eV": 0.0, "states_at_fermi_level_per_eV_per_atom": 0.12, "unenhanced_sommerfeld_coefficient_mJ_per_K2_per_mol_of_atoms": 0.28, "density_g_per_cm3": 7.23, "volume_Å3_per_atom": 13.71, "magnetic_order": "none", "dimensions_of_bonding": 3, "is_polar": false, "nearest_neighbours_Å": {"Ni–Ge": 2.35, "Ti–Ge": 2.6}, "neighbours": {"Ti": "5 Ge (2 at 2.60, 1 at 2.62 and 2 at 2.68 Å), 6 Ni at 2.73 to 2.98 Å and 4 Ti (2 at 3.24 and 2 at 3.26 Å)", "Ni": "4 Ge (2 at 2.35, 1 at 2.39 and 1 at 2.41 Å), 2 Ni at 2.67 Å and 6 Ti at 2.73 to 2.98 Å [distorted cuboctahedron]", "Ge": "4 Ni (2 at 2.35, 1 at 2.39 and 1 at 2.41 Å) and 5 Ti (2 at 2.60, 1 at 2.62 and 2 at 2.68 Å)"}, "shortest_distances_of_other_pairs_Å": {"Ge–Ge": 3.62}, "lowest_mixture_of_other_formulas": [{"formula": "Ti3Ni4Ge4", "space_group": "Immm", "share_of_atoms": 0.733, "formation_energy_eV_per_atom": -0.592, "structure_is_by_analogy": true}, {"formula": "Ti5Ge3", "space_group": "P6_3/mcm", "share_of_atoms": 0.178, "formation_energy_eV_per_atom": -0.75, "structure_is_from": "the Materials Project"}, {"formula": "TiNi3", "space_group": "P6_3/mmc", "share_of_atoms": 0.089, "formation_energy_eV_per_atom": -0.465, "structure_is_from": "the Materials Project"}], "energy_above_that_mixture_meV_per_atom": -92}, "measured": ["Measured: density 7.11 g/cm³ (NiTiSi type, 293 K, X-ray density, X-ray diffraction)."], "structure": {"cell": {"a": 6.23, "b": 3.723, "c": 7.093}, "sites": [["Ti", "4c", 0.0247, 0.25, 0.1874], ["Ni", "4c", 0.1373, 0.25, 0.5599], ["Ge", "4c", 0.2574, 0.25, 0.8795]], "relaxed_in": "r²SCAN", "before_relaxation": {"source": "a calculated one from the Materials Project", "space_group": "Pnma", "cell": {"a": 6.228, "b": 3.722, "c": 7.097}, "sites": [["Ti", "4c", 0.0249, 0.25, 0.1877], ["Ni", "4c", 0.1374, 0.25, 0.5605], ["Ge", "4c", 0.2573, 0.25, 0.8798]]}}, "notes_on_the_results": {"notes": ["The crystal lies 48 meV per atom above another structure of this formula, one built by analogy with a form of TiPtGe, in space group F-43m. That structure has a formation energy of −0.749 eV per atom and 14.8 Å³ per atom, and is listed with 3 atoms in its primitive cell. On its own mesh of k-points, that structure's gap is 0.8 eV in r²SCAN (a full calculation, which looks between those k-points, may find it up to 1 eV narrower, or closed).", "The relaxed crystal is itself among the listed phases, one from the Materials Project, and the Materials Project or the COD lists a sample in its space group.", "No lower state came from starting with parallel spins.", "It has no gap, as the valence and conduction bands overlap, by at least 0.22 eV."]}, "run_times": {"relaxation_and_ground_state": ["r²SCAN single point, 5 runs (12 atoms): from 12 s (224 k-points, light settings) to 77 s (224 k-points, spin-polarised, light settings) on 4 vCPUs, summing to 3.8 min.", "r²SCAN relaxation (12 atoms, 224 k-points, 6 steps): 58 s on 16 vCPUs (Intel Xeon).", "r²SCAN single point with band energies, 2 runs (12 atoms, 280 k-points): 14 s (bands at 246 k-points) and 28 s (bands at 743 k-points) on 16 vCPUs (AMD EPYC).", "r²SCAN single point with band energies (12 atoms, 280 k-points, bands at 31 k-points): 31 s on 4 vCPUs (Intel Xeon).", "Together these used 44 vCPU-minutes."]}}